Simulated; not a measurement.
{"material": "amorphous Ge₁₃Te₅₂S₃₅", "nominal_atomic_percent": {"Ge": 13.0, "S": 35.0, "Te": 52.0}, "how_its_cells_were_made": "A learned potential (a NEP) cooled 6 melts of about 100 atoms (starting temperature 1200 K) at 0.7 K/ps, under 0.3 GPa, and another, PET-MAD, annealed them. VASP, in r²SCAN+rVV10 without spin, then relaxed each glass's atoms and volume at 0 K. The melts were cooled under a load, which was chosen to bring six trial glasses near their measured densities. So fast a quench leaves more disorder than a real glass has, and the composition may really crystallise or unmix.", "cell": "Number 6 of 6. One cell's values scatter about the glass's.", "atoms_in_the_cell": {"Ge": 13, "S": 35, "Te": 52}, "structure": {"method": "A learned potential's quench, last relaxed in r²SCAN+rVV10 by our DFT code.", "cubic_cell_side_angstrom": 14.68, "positions_angstrom": {"Ge": [[13.31, 3.52, 10.2], [13.44, 3.4, 1.11], [1.24, 14.53, 6.61], [1.1, 4.45, 14.45], [2.3, 6.2, 5.68], [2.03, 9.13, 7.68], [10.4, 4.74, 9.1], [1.1, 1.4, 9.55], [13.41, 13.83, 4.36], [7.25, 5.3, 8.12], [12.19, 6.46, 11.55], [0.66, 11.29, 5.48], [11.65, 1.71, 2.57]], "S": [[13.82, 11.65, 3.92], [14.25, 1.73, 11.11], [9.75, 1.67, 3.7], [0.28, 9.23, 6.28], [6.01, 3.46, 8.3], [7.58, 5.86, 10.29], [11.43, 6.7, 9.42], [14.21, 7.31, 11.73], [8.95, 4.39, 10.76], [1.54, 13.92, 9.94], [2.88, 7.71, 4.16], [12.3, 4.29, 12.03], [11.6, 2.89, 8.88], [0.08, 4.8, 9.13], [10.93, 7.39, 13.09], [4.98, 6.66, 12.73], [11.54, 2.43, 0.44], [3.38, 0.03, 6.99], [9.93, 7.85, 3.96], [3.83, 4.55, 5.75], [2.58, 5.36, 1.16], [1.66, 4.69, 12.32], [12.7, 14.42, 2.31], [2.44, 6.93, 7.79], [2.73, 11.38, 4.67], [0.15, 1.56, 7.54], [0.33, 5.16, 5.37], [6.26, 6.97, 7.1], [13.85, 5.43, 0.33], [0.36, 12.55, 7.27], [2.9, 2.67, 9.71], [13.1, 3.23, 3.31], [0.72, 0.18, 4.46], [9.25, 4.92, 7.19], [0.6, 2.35, 0.36]], "Te": [[7.45, 9.73, 1.63], [5.26, 8.02, 1.08], [7.6, 10.64, 8.06], [7.83, 1.61, 0.71], [1.7, 10.01, 10.15], [8.35, 8.07, 12.65], [10.9, 1.88, 5.84], [3.19, 10.43, 0.99], [3.88, 13.65, 9.37], [7.06, 14.42, 7.48], [5.55, 8.33, 9.27], [1.33, 13.27, 12.89], [12.13, 7.89, 5.06], [9.22, 8.63, 7.17], [12.0, 13.17, 12.62], [11.58, 13.96, 6.21], [13.77, 9.63, 10.82], [8.12, 12.03, 4.84], [1.38, 12.69, 0.91], [4.03, 12.8, 12.26], [5.77, 9.42, 12.03], [7.97, 4.21, 14.47], [13.54, 5.83, 7.19], [3.29, 2.85, 12.1], [8.01, 5.27, 2.34], [12.1, 9.46, 1.05], [1.14, 8.83, 0.06], [10.38, 11.95, 9.1], [9.84, 13.3, 0.95], [3.34, 0.07, 1.72], [6.73, 9.66, 4.3], [4.59, 4.38, 0.28], [9.92, 10.39, 12.93], [12.93, 12.77, 10.03], [5.49, 13.05, 1.83], [10.52, 0.76, 12.31], [8.07, 12.35, 13.57], [5.09, 6.66, 3.48], [14.36, 8.49, 2.4], [10.35, 11.16, 2.6], [6.65, 1.77, 11.29], [6.74, 11.78, 10.84], [8.69, 0.14, 10.23], [5.04, 2.59, 2.58], [3.96, 10.64, 6.64], [2.84, 2.97, 4.2], [5.91, 13.69, 4.68], [4.09, 6.29, 10.59], [6.56, 2.15, 6.35], [5.86, 0.46, 13.55], [11.45, 10.25, 6.98], [10.22, 7.1, 1.68]]}}, "density": {"method": "The volume that VASP's r²SCAN+rVV10 gave after the learned potential's quench.", "known_error": "It was about 4% under the measured density in 32 chalcogenide glasses and films.", "g_per_cm3": 4.57}, "thermal_conductivity": {"method": "Calculated by the harmonic theory of Allen and Feldman, in r²SCAN+rVV10 without spin, by our plane-wave PAW DFT code. That relaxed the cell's atoms again at its volume, to 0.003 eV/Å, and found its force constants by perturbation theory, at 300 eV and Γ. They were interpolated to 4×4×4 wavevectors. The long-ranged forces of the Born charges are left out in this cell, where the filled and empty levels at that k-point, which may be a defect's, lie within 0.5 eV, and the levels there are smeared by 0.05 eV. A mode's diffusivity sums its couplings to the others by the heat flux, and we gave that sum's delta function a Gaussian's standard deviation of 0.38 meV, which is four spacings of the lower half of the modes. The modes have Bose–Einstein statistics, and the structure is frozen at every temperature. Anharmonicity, the long free paths of sound waves, any electrons' heat and a film's interfaces are left out.", "known_error": "It usually reads low, and it failed its check on changes. For about 35 chalcogenide glasses and films at room temperature, it gave a median of about 0.75 of the measured value, and 0.6 to 1.15 for eight in ten. Most bulk selenides read about 0.7, as did Ge₂Sb₂Te₅, the best-measured film, while one laboratory's films and two Te-rich glasses mostly read high. It followed the changes among bulk Ge–Ga–Se glasses, but among like tellurides it did worse than assuming none. Other temperatures are unchecked, and many such glasses soften or crystallise below 600 K.", "cautions": ["Some of these results are doubtful; see the notes after them."], "at_300_k_w_per_m_k": 0.13, "along_x_y_and_z_at_300_k_w_per_m_k": [0.135, 0.13, 0.126], "by_temperature_w_per_m_k": {"100 K": 0.121, "150 K": 0.126, "200 K": 0.128, "250 K": 0.129, "300 K": 0.13, "400 K": 0.131, "500 K": 0.131, "600 K": 0.131}, "notes_on_the_results": {"cautions": ["In this cell, some interpolated modes away from Γ are imaginary, and are left out."]}}, "run_times": ["r²SCAN+rVV10 relaxation, perturbation theory and Allen–Feldman sums in our DFT code (100 atoms): 818 s on 16 vCPUs (AMD EPYC)."]}